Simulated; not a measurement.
{"title": "A matched pair for the selective deposition of HfO₂: Hf(OtBu)₄, with pyridine as the inhibitor, on W(110) and on Si₃N₄", "precursor": "Hf(OtBu)₄ [tetrakis(tert-butoxo)hafnium]", "inhibitor": "pyridine", "co-reactant": "H₂O [water]", "series": ["Selective deposition: each precursor, after pyridine, on two surfaces. The first is bare W(110), and the second is amorphous Si₃N₄ with 4.3 NH₂ and 4.3 NH per nm²", "Selective deposition: Hf(OtBu)₄ [tetrakis(tert-butoxo)hafnium], after each inhibitor, on two surfaces. The first is bare W(110), and the second is amorphous Si₃N₄ with 4.3 NH₂ and 4.3 NH per nm²"], "method": "Plane-wave PAW DFT, on periodic slabs. Learned potentials quenched any glass and proposed the poses and paths, and r²SCAN+rVV10 refined the lowest, so it gives the structures, bond lengths and charges. The other functionals' energies are single points on those structures, with hybrids only where the slab has a gap. A lower pose or path may exist, and only a few sorts of first reaction were searched. On a layer those were up to three sorts at what is left of the surface, and one attack on the inhibitor.", "known_errors": "Such calculations failed our test of whether they predict a measured selectivity. A kinetic rule, which we fixed beforehand, turned their energies into a call of growth on one surface, on the other, or with no selectivity. It was right for 22 of 50 published cases (44%), where always saying “no selectivity” is right for 25. Of the 25 selective cases it got 6 and had 3 backwards, and it called 9 of the other 25 selective. Where all the functionals agreed it was right for 19 of 38. On 24 further cases it got 11, as does that same guess. This tests the slabs, the energies and that rule together, and says nothing of any one energy's accuracy. The simpler comparisons of rates that are given here weren't tested themselves, and neither they nor the methods' agreement should be read as a forecast of whether or where a film grows. Each surface is one small, ideal patch, which is taken to stay as it is. A rate is that of the most reactive site that was found, however scarce, so a face with few such sites can seem as reactive as one with many. Steps, grain boundaries, dirt, later reactions, the precursor's decomposition in the gas and the growth of nuclei are left out, so a ratio of first steps' rates isn't a film's selectivity. This method's transition states missed our check against measurements: r²SCAN+rVV10 put 18 of 19, mostly of small molecules on silicon and metals, lower against the gas than experiments do, and was off by 0.38 eV on average (76% of their mean size, or 3.7 decades in a rate at 250 °C), and rev-vdW-DF2 by 0.30 eV (59%). A second check judged r²SCAN+rVV10's mean errors by pass marks that we fixed beforehand. Its measurements are mostly of small molecules, and its desorptions mostly of weakly bound ones, near 200 K. The 55 free-energy barriers to desorption from metals were 22% off, mostly too high, which passes, but is no better than guessing one value for all (rev-vdW-DF2 was 30% off, mostly too low, and misses). Without Au and Ag r²SCAN+rVV10's error is 32%, which would miss. The 31 on bare oxides and graphite were 18% off, which passes (rev-vdW-DF2 was 29% off, and misses). The 20 prefactors of desorption were 1.5 decades off, mostly too high, which only just passes, but is no better than guessing one value for all. The 16 free-energy barriers to a first reaction on metals were 26% off, mostly too low, which misses (rev-vdW-DF2 was 26% off, mostly too low, and misses). The 14 free-energy barriers to a layer's decomposition on metals were 51% off, mostly too high, which misses, and is no better than guessing one value for all (rev-vdW-DF2 was 50% off, and misses). The worst was four times too high, in a perfect layer that left its fragments no free site, and 3 more layers gave no value. The 10 chances that a precursor reacts at a collision were 4.2 decades off, too high in 8, which misses, and is no better than guessing one value for all (rev-vdW-DF2 was 4.0 decades off, too high in 8, and misses). About half of those references are our estimates from the dose that saturates a face, whereas the calculation is for its best site. The 12 chances that H₂ or CH₄ reacts at a collision with a metal were 1.6 decades off, too high in 12, which passes (rev-vdW-DF2 was 1.0 decades off, too high in 10, and passes). The 43 full layers' densities were 27% off, which misses. On metals the outcome was right for 42 of 43 molecules that react on heating, and 18 of 27 that leave whole, which misses. Another 5 of its slowest cases hadn't ended. No rate was checked for a precursor of Mo, Ru or Hf, on a native oxide, or for any precursor on a layer. The Si₃N₄ slab isn't in its lowest form. The values here count from the slab as it was prepared, unless they say otherwise.", "definitions": "Energies are electronic ones, in eV, with no zero-point term. A binding energy, a top and a reaction energy count from the surface and the molecule apart, and are negative where they lie lower. A reaction's top is its highest saddle, or what stands in for one, and its products may lie higher still. Its barrier is that top above the whole molecule's bound state, as it's given. No barrier was searched between that state and the gas or a path's start, so the desorption barrier is taken as the binding's size. A reaction's values are those of the site where its path was followed, and its product may lie lower at another. A table of the fastest reaction's rates takes each method's own fastest at each temperature. But on a layer each reaction's way in from the gas was followed too, and gives the top where it's the harder step. A layer's loss counts from the intact layer, with any co-reactant apart. It's that of one of the better-held molecules, so a weaker one may go sooner, and the last ones later. A method that has no value for it is given r²SCAN+rVV10's in the fates. Those and the uptakes are a freshly dosed layer's, before any co-reactant. A star marks what is bound to the surface, and ·H a molecule or ligand that has taken up a hydrogen.", "rates": {"about": "Rates are by transition-state theory, from each named method's energies on r²SCAN+rVV10's structures, with a value for each temperature. The spread is the range of the methods' logarithms. rev-vdW-DF2 and optB88-vdW are close kin, so their agreement shows little. Gases are ideal, with their translation, rigid rotation, symmetry number and spin. Calculated vibrations are r²SCAN+rVV10's harmonic ones, of the whole molecule and of the surface's light atoms that it engages. A small imaginary one counts as real, and any under 50 cm⁻¹ is raised to that. Estimated vibrations come from a rule of ours, which turns a gas's rigid motions into soft vibrations and is fitted to calculated ones, so their prefactors are only typical ones. On 919 calculated states, most of them outside that fit, it misses the free energy's thermal part by 12% on average (about 13-fold in a rate at 280 °C), and by far more with bulky ligands, so it's shifted to match a like calculated state where there is one. For a bulky precursor that is bonded or reacting on an insulator's layer, that shift instead comes from fits of ours to how tightly its structure is held, made on about 4,000 calculated states. With each face left out in turn, they miss those states' thermal part by 5% on average (about threefold in a rate at 250 °C). They're less sure in the most crowded states, and at a top that is no saddle. On a conductor's layer the same fits are used, and are less sure, since they were made on insulators. They're corrected there by half of their mean miss on the clean face, for that precursor or else for others. Every site is taken to cover 0.2 nm², to match the calculated one, to ignore its neighbours and to trap each molecule that strikes it while it's empty. Desorption follows from that by detailed balance. “At once” marks a constant over kT/h, about 10¹³ s⁻¹, where this theory fails and no spread is given. A reaction's rate is how fast an unreacted site is converted for good, if that were its only reaction. A product can fall back until its by-product leaves, or until a further step uses it up, which is assumed to take a second. Only the time that a site spends unreacted is counted, so a rate can exceed that step's. A layer's group that leaves as a molecule counts as lost only once it's in the gas. An H atom that splits off an arriving molecule on a metal is assumed not to return. The rate includes the wait for a molecule, so it can't exceed the collisions, and methods that all reach that limit may still differ on the barrier. Tunnelling, other conformers and a weakly bound molecule's free gliding are left out, so the spread isn't the whole error. These are single steps on an ideal face, and not rates of growth.", "celsius": [150, 250, 350], "pressures_Pa": {"precursor": 10, "inhibitor": 100, "co-reactant": 100}}, "surfaces": {"W(110)": {"is": "bare W(110)", "work_function_eV": {"r²SCAN+rVV10": 4.99}}, "Si₃N₄": {"is": "amorphous Si₃N₄ with 4.3 NH₂ and 4.3 NH per nm²", "note": "This is one patch of 1.2 nm² of one glass, whose sites differ from each other and from other patches'. Its top has tetrahedra that share an edge, which may be unusually reactive.", "slab's_band_edges_from_the_vacuum_eV": {"r²SCAN+rVV10": {"highest_filled": -4.53, "lowest_empty": -0.76}, "HSE06-D3(BJ)": {"highest_filled": -5.15, "lowest_empty": -0.75}}}}, "precursor_on_the_clean_surfaces": {"W(110)": {"cell": "1.48 nm², 84 atoms before the gas, 3×3 k-points and 540 eV", "whole_molecule": {"held_by": "4 bonds between its Hf and the face's W and 3 bonds between its O and the face's W", "shortest_distances_Å": {"its Hf to the face's W": 2.77, "its O to the face's W": 2.11}, "its_most_stretched_bond": "Hf–O, by 15%", "bader_charge_of_the_bound_molecule_e": -0.73, "binding_energy_eV": {"r²SCAN+rVV10": -3.39, "rev-vdW-DF2": -2.69, "optB88-vdW": -2.88, "spread": "0.70 eV (21%)"}, "vibrations": "calculated", "desorption": {"log10_prefactor_per_second_at_250_C": 24.3, "log10_rate_constant_per_second": {"r²SCAN+rVV10": [-16.8, -8.9, -3.6], "rev-vdW-DF2": [-8.4, -2.1, 2.1], "optB88-vdW": [-10.8, -4.0, 0.5], "spread": [8.4, 6.8, 5.7]}}}, "fastest_reaction_by_r²SCAN+rVV10_at_250_C": {"equation": "Hf(OtBu)₄ → C₁₆H₃₅HfO₄* + H*, by C–H scission", "sort": "scission of one of its C–H bonds", "lengths_at_its_top_Å": {"C–H, parting": 1.47}, "bader_charge_of_the_gas's_atoms_at_its_end_e": -1.64, "barrier_eV": {"r²SCAN+rVV10": 0.48, "rev-vdW-DF2": 0.46, "optB88-vdW": 0.53, "spread": "0.07 eV (15%)"}, "top_eV": {"r²SCAN+rVV10": -2.91, "rev-vdW-DF2": -2.23, "optB88-vdW": -2.36, "spread": "0.68 eV (23%)"}, "reaction_energy_eV": {"r²SCAN+rVV10": -4.15, "rev-vdW-DF2": -3.29, "optB88-vdW": -3.38, "spread": "0.86 eV (21%)"}, "vibrations": "calculated", "log10_prefactor_per_second_at_250_C": 13.2}, "log10_rate_of_the_fastest_reaction_per_site_per_second": {"r²SCAN+rVV10": [4.1, 4.0, 4.0], "rev-vdW-DF2": [4.1, 4.0, 4.0], "optB88-vdW": [4.1, 4.0, 4.0], "spread": [0.0, 0.0, 0.0]}, "other_reactions": [{"equation": "Hf(OtBu)₄ → Hf(OtBu)₃* + OtBu*", "doubts": ["Some of these results are doubtful; see the notes after them."], "r²SCAN+rVV10": {"reaction_energy_eV": -3.65}, "notes_on_the_results": {"doubts": ["At 250 °C its product mostly falls back.", "On its path the molecule comes near its periodic image, so the values include that contact.", "Its reaction energy is that of a lower form of the product, to which no way was calculated."]}}]}, "Si₃N₄": {"cell": "2.33 nm², 210 atoms before the gas, 1×1 k-points and 540 eV", "whole_molecule": {"held_by": "2 bonds between its Hf and the face's N and 1 hydrogen bond between its O and the face's H", "shortest_distances_Å": {"its Hf to the face's N": 2.39, "its O to the face's H": 1.94}, "its_most_stretched_bond": "Hf–O, by 8%", "bader_charge_of_the_bound_molecule_e": -0.11, "binding_energy_eV": {"r²SCAN+rVV10": -1.5, "rev-vdW-DF2": -1.13, "optB88-vdW": -1.64, "HSE06-D3(BJ)": -1.54, "ωB97M-V": -1.7, "spread": "0.57 eV (38%)"}, "vibrations": "calculated", "desorption": {"log10_prefactor_per_second_at_250_C": 24.1, "log10_rate_constant_per_second": {"r²SCAN+rVV10": [7.4, 10.6, 12.7], "rev-vdW-DF2": [11.8, "at once", "at once"], "optB88-vdW": [5.6, 9.2, 11.6], "HSE06-D3(BJ)": [6.9, 10.2, 12.4], "ωB97M-V": [5.0, 8.6, 11.1], "spread": [6.8, null, null]}}}, "fastest_reaction_by_r²SCAN+rVV10_at_250_C": {"equation": "N–H* + Hf(OtBu)₄ → N–Hf(OtBu)₃* + tBuOH", "sort": "exchange of its OtBu with the face's N–H", "lengths_at_its_top_Å": {"N–H, parting": 1.28, "H–O, forming": 1.25, "Hf–N, forming": 2.27}, "barrier_eV": {"r²SCAN+rVV10": 0.52, "rev-vdW-DF2": 0.48, "optB88-vdW": 0.52, "HSE06-D3(BJ)": 0.53, "ωB97M-V": 0.63, "spread": "0.15 eV (29%)"}, "top_eV": {"r²SCAN+rVV10": -0.98, "rev-vdW-DF2": -0.64, "optB88-vdW": -1.12, "HSE06-D3(BJ)": -1.01, "ωB97M-V": -1.07, "spread": "0.48 eV (49%)"}, "reaction_energy_with_the_by_product_in_the_gas_eV": {"r²SCAN+rVV10": -0.61, "rev-vdW-DF2": -0.39, "optB88-vdW": -0.69, "HSE06-D3(BJ)": -0.77, "ωB97M-V": -0.72, "spread": "0.38 eV (62%)"}, "desorption_barrier_of_the_by_product_eV": {"r²SCAN+rVV10": 0.7, "rev-vdW-DF2": 0.57, "optB88-vdW": 0.77, "HSE06-D3(BJ)": 0.62, "ωB97M-V": 0.8, "spread": "0.23 eV (33%)"}, "vibrations": "calculated", "log10_prefactor_per_second_at_250_C": 13.2}, "log10_rate_of_the_fastest_reaction_per_site_per_second": {"r²SCAN+rVV10": [4.0, 2.7, 1.1], "rev-vdW-DF2": [1.0, -0.6, -1.6], "optB88-vdW": [4.1, 3.7, 2.2], "HSE06-D3(BJ)": [4.1, 3.0, 1.4], "ωB97M-V": [4.1, 3.5, 1.9], "spread": [3.1, 4.3, 3.8]}}}, "inhibitor_on_the_clean_surfaces": {"W(110)": {"cell": "1.13 nm², 64 atoms before the gas, 3×3 k-points and 510 eV", "whole_molecule": {"held_by": "1 bond between its N and the face's W and 9 bonds between its C and the face's W", "shortest_distances_Å": {"its N to the face's W": 2.08, "its C to the face's W": 2.19}, "its_most_stretched_bond": "N–C, by 6%", "bader_charge_of_the_bound_molecule_e": -1.25, "binding_energy_eV": {"r²SCAN+rVV10": -3.34, "rev-vdW-DF2": -2.88, "optB88-vdW": -2.62, "spread": "0.72 eV (22%)"}, "vibrations": "calculated", "desorption": {"log10_prefactor_per_second_at_250_C": 18.5, "log10_rate_constant_per_second": {"r²SCAN+rVV10": [-21.6, -13.9, -8.7], "rev-vdW-DF2": [-16.1, -9.5, -5.0], "optB88-vdW": [-12.9, -6.9, -2.9], "spread": [8.7, 7.0, 5.8]}}}, "fastest_reaction_by_r²SCAN+rVV10_at_250_C": {"equation": "pyridine → C₅H₄N* + H*, by C–H scission", "doubts": ["Some of these results are doubtful; see the notes after them."], "sort": "scission of one of its C–H bonds", "lengths_at_its_top_Å": {"C–H, parting": 1.65}, "bader_charge_of_the_gas's_atoms_at_its_end_e": -1.91, "barrier_eV": {"r²SCAN+rVV10": 0.79, "rev-vdW-DF2": 0.72, "optB88-vdW": 0.75, "spread": "0.07 eV (9%)"}, "top_eV": {"r²SCAN+rVV10": -2.56, "rev-vdW-DF2": -2.16, "optB88-vdW": -1.87, "spread": "0.69 eV (27%)"}, "reaction_energy_eV": {"r²SCAN+rVV10": -3.61, "rev-vdW-DF2": -3.11, "optB88-vdW": -2.83, "spread": "0.78 eV (22%)"}, "vibrations": "calculated", "log10_prefactor_per_second_at_250_C": 13.5, "notes_on_the_results": {"doubts": ["By r²SCAN+rVV10 at 250 °C its H could return within a second, so its rate holds only if that H is carried off."]}}, "log10_rate_of_the_fastest_reaction_per_site_per_second": {"r²SCAN+rVV10": [5.2, 5.4, 5.4], "rev-vdW-DF2": [5.4, 5.4, 5.4], "optB88-vdW": [5.3, 5.4, 5.4], "spread": [0.2, 0.0, 0.0]}}, "Si₃N₄": {"cell": "1.16 nm², 105 atoms before the gas, 1×1 k-points and 510 eV", "whole_molecule": {"held_by": "1 bond between its N and the face's Si", "shortest_distances_Å": {"its N to the face's Si": 2.22}, "bader_charge_of_the_bound_molecule_e": 0.0, "binding_energy_eV": {"r²SCAN+rVV10": -0.68, "rev-vdW-DF2": -0.63, "optB88-vdW": -0.75, "HSE06-D3(BJ)": -0.72, "ωB97M-V": -0.72, "spread": "0.12 eV (18%)"}, "vibrations": "calculated", "desorption": {"log10_prefactor_per_second_at_250_C": 17.0, "log10_rate_constant_per_second": {"r²SCAN+rVV10": [10.3, 11.6, 12.4], "rev-vdW-DF2": [10.9, 12.1, 12.9], "optB88-vdW": [9.5, 10.9, 11.9], "HSE06-D3(BJ)": [9.8, 11.2, 12.1], "ωB97M-V": [9.8, 11.2, 12.1], "spread": [1.4, 1.2, 1.0]}}}, "reactions": "None was found, of the sorts that are searched."}}, "inhibitor_layers": {"W(110)": {"form": "a layer of C₅H₄N from pyridine, held by N–W and C–W bonds (pyridine → C₅H₄N* + ½ H₂)", "molecules_in_the_cell": 7, "molecules_per_nm2": 4.7, "height_Å": 5.1, "bonds_to_the_face": {"N–W": {"for_each_molecule": 1.6, "mean_Å": 2.21}, "C–W": {"for_each_molecule": 2.1, "mean_Å": 2.31}}, "share_of_the_face_hidden_from_above": 0.95, "widest_opening_from_above_Å": 1.1, "widest_opening_with_one_missing_Å": 2.1, "energy_of_adding_the_first_eV": {"r²SCAN+rVV10": -2.52, "rev-vdW-DF2": -2.24, "optB88-vdW": -2.05, "spread": "0.47 eV (19%)"}, "loss_by_H₂O": {"equation": "C₅H₄N* + H₂O → pyridine + OH*", "doubts": ["Some of these results are doubtful; see the notes after them."], "reaction_energy_with_the_by_product_in_the_gas_eV": {"rev-vdW-DF2": 0.43, "optB88-vdW": 0.53}, "vibrations": "calculated", "notes_on_the_results": {"doubts": ["Its path passes through a minimum at -1.53 eV in r²SCAN+rVV10, and its rate includes the wait there, with another state's vibrations standing in for that minimum's.", "The layer is crowded, in that its weakest molecule gains 1.6 eV less than a lone one in r²SCAN+rVV10. Any one molecule's loss can relieve that, so a fast loss may only thin the layer."]}}}, "Si₃N₄": {"no_layer": "No layer was built, since by r²SCAN+rVV10 the whole molecule leaves within a second even at 100 °C, and no reaction that was found would leave a lasting product within an hour at 1 kPa and up to 400 °C."}}, "precursor_on_a_full_layer": {"W(110)": {"cell": "1.48 nm², with 154 atoms in the slab and its layer, 2×2 k-points and a cutoff of 540 eV", "whole_molecule": {"held_by": "no bond or hydrogen bond, going by distances", "shortest_distances_Å": {"its H to an inhibitor's H": 2.09}, "height_of_its_Hf_above_the_undisturbed_layer's_highest_heavy_atom_Å": 3.5, "bader_charge_of_the_bound_molecule_e": 0.0, "binding_energy_eV": {"r²SCAN+rVV10": -0.94, "rev-vdW-DF2": -0.79, "optB88-vdW": -1.24, "spread": "0.45 eV (48%)"}, "vibrations": "estimated", "desorption": {"log10_prefactor_per_second_at_250_C": 20.8, "log10_rate_constant_per_second": {"r²SCAN+rVV10": [10.9, 12.9, "at once"], "rev-vdW-DF2": [12.8, "at once", "at once"], "optB88-vdW": [7.4, 10.0, 11.7], "spread": [5.4, null, null]}}}, "fastest_reaction_by_r²SCAN+rVV10_at_250_C": {"equation": "Hf(OtBu)₄ → C₁₆H₃₅HfO₄* + H*, by C–H scission", "doubts": ["Some of these results are doubtful; see the notes after them."], "sort": "scission of one of its C–H bonds", "lengths_at_its_top_Å": {"C–H, parting": 1.65}, "barrier_eV": {"r²SCAN+rVV10": 3.03, "rev-vdW-DF2": 3.19, "optB88-vdW": 3.25, "spread": "0.22 eV (7%)"}, "top_eV": {"r²SCAN+rVV10": 2.08, "rev-vdW-DF2": 2.41, "optB88-vdW": 2.01, "spread": "0.40 eV (19%)"}, "reaction_energy_eV": {"r²SCAN+rVV10": 1.57, "rev-vdW-DF2": 1.97, "optB88-vdW": 1.52, "spread": "0.45 eV (29%)"}, "vibrations": "estimated", "log10_prefactor_per_second_at_250_C": 10.0, "notes_on_the_results": {"doubts": ["By r²SCAN+rVV10 at 250 °C its H could return within a second, so its rate holds only if that H is carried off.", "The search moved inhibitors by up to 1.8 Å across the face, and the energies include that. No barrier to those moves was calculated, so the layer may block more than this shows."]}}, "log10_rate_of_the_fastest_reaction_per_site_per_second": {"r²SCAN+rVV10": [-30.4, -26.0, -22.9], "rev-vdW-DF2": [-34.3, -29.1, -25.5], "optB88-vdW": [-29.5, -25.2, -22.3], "spread": [4.8, 3.9, 3.2]}}}, "precursor_on_a_layer_with_one_molecule_missing": {"W(110)": {"cell": "1.48 nm², with 144 atoms in the slab and its layer, 2×2 k-points and a cutoff of 540 eV", "doubts": ["Some of these results are doubtful; see the notes after them."], "whole_molecule": {"held_by": "no bond or hydrogen bond, going by distances", "shortest_distances_Å": {"its Hf to an inhibitor's H": 3.33}, "height_of_its_Hf_above_the_undisturbed_layer's_highest_heavy_atom_Å": 3.6, "bader_charge_of_the_bound_molecule_e": -0.01, "binding_energy_eV": {"r²SCAN+rVV10": -1.02, "rev-vdW-DF2": -0.86, "optB88-vdW": -1.3, "spread": "0.44 eV (43%)"}, "vibrations": "estimated", "desorption": {"log10_prefactor_per_second_at_250_C": 20.8, "log10_rate_constant_per_second": {"r²SCAN+rVV10": [10.0, 12.1, "at once"], "rev-vdW-DF2": [12.0, "at once", "at once"], "optB88-vdW": [6.7, 9.4, 11.2], "spread": [5.3, null, null]}}}, "fastest_reaction_by_r²SCAN+rVV10_at_250_C": {"equation": "Hf(OtBu)₄ → C₁₆H₃₅HfO₄* + H*, by C–H scission", "doubts": ["Some of these results are doubtful; see the notes after them."], "sort": "scission of one of its C–H bonds", "lengths_at_its_top_Å": {"C–H, parting": 1.61}, "barrier_eV": {"r²SCAN+rVV10": 1.52, "rev-vdW-DF2": 1.64, "optB88-vdW": 1.64, "spread": "0.12 eV (8%)"}, "top_eV": {"r²SCAN+rVV10": 0.5, "rev-vdW-DF2": 0.78, "optB88-vdW": 0.34, "spread": "0.44 eV (88%)"}, "vibrations": "estimated", "log10_prefactor_per_second_at_250_C": 10.3, "notes_on_the_results": {"doubts": ["By r²SCAN+rVV10 at 250 °C its H could return within a second, so its rate holds only if that H is carried off.", "The search took the layer to a lower form. Relaxed alone in r²SCAN+rVV10, it lies 0.44 eV lower for the reaction's top, and that energy counts from it. No barrier to the layer's change was calculated.", "The search moved inhibitors by up to 1.9 Å across the face, and the energies include that. No barrier to those moves was calculated, so the layer may block more than this shows."]}}, "log10_rate_of_the_fastest_reaction_per_site_per_second": {"r²SCAN+rVV10": [-11.2, -10.4, -9.8], "rev-vdW-DF2": [-14.6, -13.2, -12.1], "optB88-vdW": [-9.4, -8.9, -8.5], "spread": [5.2, 4.3, 3.6]}, "notes_on_the_results": {"doubts": ["The search took the layer to a lower form. Relaxed alone in r²SCAN+rVV10, it lies 0.38 eV lower for the bound precursor, and that energy counts from it. No barrier to the layer's change was calculated."]}}}, "comparison": {"about": "These are calculated steps on ideal slabs, and no forecast of whether or where a film grows, even where the methods agree. A rule that we built on such steps called 22 of 50 published cases of selective deposition rightly (44%), where always saying “no selectivity” gets 25. What follows comes from the same states as the rates above. The precursor's uptake is how often an empty site gains it for at least a second. Where the bound molecule stays that long, every collision is assumed to count, less any that a calculated saddle before that state turns back. Otherwise it's the collisions times the chance of its likeliest reaction that leaves its central atom there. It has a range where a product can fall back or carry that atom off, or where the whole molecule, if it ignored its neighbours, would fill most sites but leaves within a second, as the further step that uses that state up takes a second or no time. Where r²SCAN+rVV10 has a by-product leave within that second, its calculated exit is the further step, and gives no range. By our own criterion the inhibitor stays where a lone molecule takes the layer's form within 100 s at 100 Pa, and then can't return to the gas within a second. A form that loses an H to a metal, or an acidic one to a bare metallic nitride's N or a metal's adsorbed O (whose hop to the metal is assumed), stays instead unless it's over 0.2 eV uphill in free energy, with that H adsorbed or gone as H₂ at 0.1 Pa, and always where we lack the H's energy. The layer is then taken to be complete, unless heat removes one of its molecules, or takes one over the top of a scission on a metal (other than a β hydrogen's), within a second, which may only thin it, and the precursor then has no rate. Nor has it where a form that wouldn't last crosses such a top, or loses one of two fragments other than H, sooner than it returns to the gas. Otherwise, where no form stays the surface is taken to be clean, though a few molecules may still break there, and where only another form does, whose layer wasn't calculated, the precursor has no rate. A layer is full by our own cut-off on what a further molecule gains, and a missing molecule's site is as it was before the inhibitor came. Further bonds, cross-links and reactions of a molecule's leftover ligands are left out, and only a few sorts of loss were searched. A form that has given off a by-product is assumed not to return, though on a hydroxylated oxide it might, by taking a neighbouring OH's proton.", "the_inhibitor's_fate": {"W(110)": {"note": "These leave out its decomposition, which has no calculated rate.", "r²SCAN+rVV10": ["stays unless it decomposes", "stays unless it decomposes", "stays unless it decomposes"], "rev-vdW-DF2": ["stays unless it decomposes", "stays unless it decomposes", "stays unless it decomposes"], "optB88-vdW": ["stays unless it decomposes", "stays unless it decomposes", "stays unless it decomposes"]}, "Si₃N₄": {"r²SCAN+rVV10": ["doesn't stay", "doesn't stay", "doesn't stay"], "rev-vdW-DF2": ["doesn't stay", "doesn't stay", "doesn't stay"], "optB88-vdW": ["doesn't stay", "doesn't stay", "doesn't stay"], "HSE06-D3(BJ)": ["doesn't stay", "doesn't stay", "doesn't stay"], "ωB97M-V": ["doesn't stay", "doesn't stay", "doesn't stay"]}}, "log10_of_the_precursor's_uptake_on_W(110)_over_that_on_Si₃N₄": {"without the inhibitor": {"r²SCAN+rVV10": [0.0, 1.4, 2.8], "rev-vdW-DF2": [3.1, 4.6, 5.6], "optB88-vdW": [0.0, 0.3, 1.7], "spread": [3.1, 4.3, 3.9]}}, "at_250_C": {"the inhibitor": "By r²SCAN+rVV10, on W(110) the inhibitor stays unless it decomposes, and on Si₃N₄ it doesn't stay. On W(110) H₂O removes a better-held molecule of the layer in about 10^1 s (C₅H₄N* + H₂O → pyridine + OH*, +0.4 eV), which may only thin it, as it's crowded. What that leaves can differ from the calculated gap. On W(110) no rate is given for the layer's loss by heat.", "without the inhibitor": "By r²SCAN+rVV10, on W(110) the precursor binds by 3.4 eV and stays, and is assumed to be taken up at every collision, which is an upper limit, as any barrier on its way in is left out. On Si₃N₄ the precursor is taken up by reacting (N–H* + Hf(OtBu)₄ → N–Hf(OtBu)₃* + tBuOH), at about 10^3 s⁻¹. Its calculated uptake is at least tenfold faster on W(110) by r²SCAN+rVV10 and rev-vdW-DF2, but within tenfold on the two by optB88-vdW. It's over 1 s⁻¹ on both by r²SCAN+rVV10 and optB88-vdW."}}, "run_times": {"about": "Measured hours of all the calculations that this pair draws on, most of which other records share. A card is a GPU.", "programs": ["dft", "dft", "PET-MAD-S 1.6.0", "simple-dftd3 1.7"], "r²SCAN+rVV10": {"core_hours": 2100.22}, "rev-vdW-DF2": {"core_hours": 185.88}, "optB88-vdW": {"core_hours": 214.83}, "HSE06-D3(BJ)": {"core_hours": 0.11, "card_hours": 0.04}, "ωB97M-V": {"core_hours": 0.24, "card_hours": 0.14}, "searches, and other runs": {"core_hours": 436.46, "card_hours": 0.16}}}